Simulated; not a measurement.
{"formula": "La6ON5", "space_group": "C2/m", "property": "plasma frequency and Fermi velocity", "method": {"name": "r²SCAN", "program": "The DFT code and BoltzTraP2 26.3.1", "known_error": "In our tests on 28 metals, its plasma frequencies missed the measured ones by 13% in the median and were mostly too high, most of all in the magnets Fe and FeSn, at 1.7 and 2.6 times the measured."}, "notes": ["BoltzTraP2 interpolated the bands from 282 irreducible k-points. The sums over the Fermi surface are at 300 K, without spin–orbit coupling. The plasma frequency is Drude's, unscreened. All electrons are taken to have one mean free path λ, which isn't calculated. Correlations that make electrons heavier are left out."], "values": {"plasma_frequency_eV": 3.21, "rms_fermi_velocity_1e5_m_per_s": 6.5, "resistivity_times_mean_free_path_1e-16_ohm_m2": 31.6, "lowest_plasma_frequency_eV": 3.07, "highest_plasma_frequency_eV": 3.41, "resistivity_times_mean_free_path_along_best_axis_1e-16_ohm_m2": 28.7, "resistivity_times_mean_free_path_along_worst_axis_1e-16_ohm_m2": 34.1}, "structure": {"cell": {"a": 6.46, "b": 11.192, "c": 6.461, "beta": 109.5}, "sites": [["La", "4i", 0.2534, 0, 0.7476], ["La", "8j", 0.2479, 0.3316, 0.7485], ["O", "2a", 0, 0, 0], ["N", "2d", 0, 0.5, 0.5], ["N", "4g", 0, 0.3343, 0], ["N", "4h", 0, 0.1696, 0.5]], "relaxed_in": "r²SCAN", "starting_structure": "a calculated one from the Alexandria database"}, "ground_state": {"method": "r²SCAN", "program": "dft", "energy_above_hull_meV_per_atom": 0, "magnetic_order": "none"}, "notes_on_the_results": {"notes": ["The plasma frequency is 3.41 eV at 11° from [101], 3.15 along b and 3.07 at 11° from [10−1], with a root mean square of 3.21. On their own k-mesh, these sums have 0.17 states per eV and atom at the Fermi level.", "The resistivity times λ is 28.7 × 10⁻¹⁶ Ω m² at 15° from [101], 32.5 along b and 34.1 at 15° from [10−1], with a harmonic mean of 31.6."]}, "run_times": {"this_property": ["r²SCAN single point with band energies, 3 runs (12 atoms, 6×6×6 k-mesh): from 12 s (bands at 100 k-points) to 21 s (bands at 320 k-points) on 16 vCPUs (AMD EPYC), summing to 52 s.", "BoltzTraP2, band interpolation and Boltzmann transport, 2 runs (12 atoms, 3 bands): 3 s (100 irreducible k-points) and 4 s (282 irreducible k-points) on 4 vCPUs (AMD EPYC).", "Together these used 14 vCPU-minutes."]}}